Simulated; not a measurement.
{"formula": "K2NbOF5", "space_group": "I4", "property": "band gap", "method": {"name": "HSE06, without phonons or spin–orbit coupling, but for the values that name the coupling", "program": "dft"}, "notes": ["HSE06's band edges were sought on its k-mesh, at points where the ground state's bands lie at or near their edges, and where its own levels pointed to a narrower gap. So a place that symmetry doesn't fix is usually taken from those bands, and is only rough.", "Coordinates of k are in the reciprocal axes of the conventional cell."], "values": {"band_gap_eV": 6.62, "gap_type": "indirect, but nearly direct", "valence_top_at": "near k = (0.25, 0.25, 0)", "conduction_bottom_at": "zone-boundary point k = (0, 0, 1)", "least_direct_gap_eV": 6.64, "least_direct_gap_at": "near k = (0.09, 0.07, 0)", "band_gap_with_spin_orbit_eV": 6.62}, "structure": {"cell": {"a": 5.787, "c": 9.37}, "sites": [["K", "4b", 0, 0.5, 0], ["Nb", "2a", 0, 0, 0.2375], ["O", "2a", 0, 0, 0.0494], ["F", "2a", 0, 0, 0.4614], ["F", "8c", 0.1532, 0.7027, 0.2591]], "relaxed_in": "r²SCAN", "starting_structure": "a calculated one from the Alexandria database"}, "ground_state": {"method": "r²SCAN", "program": "dft", "energy_above_hull_meV_per_atom": 48, "band_gap_eV": 5.2, "magnetic_order": "none"}, "notes_on_the_results": {"notes": ["Spin–orbit coupling doesn't change the gap in r²SCAN on this structure, and so is taken not to change HSE06's.", "The remaining notes are on the crystal's structure and ground state.", "The crystal's relaxation began in space group P1 with 9 atoms in the primitive cell, and ended within 0.03 Å of the higher symmetry of space group I4."], "on_the_method": {"known_error": "In our tests on 35 oxides of early transition metals to which it gave over 4 eV, HSE06's gap was always wider than the measured one, mostly an edge of absorption, by 1.0 eV on average."}}, "run_times": {"this_property": ["HSE06 single point with band energies (9 atoms, 36 k-points, bands at 10 k-points): 13 s on 16 vCPUs (Intel Xeon).", "r²SCAN+SOC single point with band energies (9 atoms, 4×4×4 k-mesh, with a search for the band edges over many further k-points): 49 s on 16 vCPUs (Intel Xeon).", "Together these used 17 vCPU-minutes.", "Of these, the runs added for a study of the band edges with spin–orbit coupling (methods run: r²SCAN+SOC) used 13 vCPU-minutes.", "A calculation may also rest on runs that weren't added for it."]}}